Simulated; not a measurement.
{"material": "P6₃/m Nb₃Te₄(10-10) on Fm-3m Rh(110)", "family": "joints between two conductors", "design": {"substrate": "Rh", "film": "Nb3Te4", "fit": 1}, "method": "One abrupt interface between two stoichiometric slabs in vacuum, at 0 K, with the film strained to the substrate. Indices are on the axes of each space group's standard setting. Each crystal was relaxed beforehand in r²SCAN+rVV10 in VASP. The learned potential PET-MAD ranked its faces and endings, and with D3 chose the arrangement, and but for magnetic metals and some other magnets set the film's thinning and inner displacements and each slab's far face, which DFT holds as they are. r²SCAN+rVV10 in our DFT code (PAW, 480 eV, dipole correction) relaxed up to 6 Å on each side of the interface, and the same atoms of each slab alone, for up to three pairs of endings. The values are those of the pair with the highest work of separation less the cost of its two cuts, which is the potential's less what the bare slabs gain in DFT.", "check_against_measurements": {"summary": "The works were compared with published values for 30 pairs. The 6 pairs of solid elements, whose values rest on estimated surface energies, were 0.27 J/m² off (root mean square), but the 24 of a metal on a carbide, nitride or boride, mostly measured as liquid drops and then raised by 28% (the median by which the solid metals' calculated surface energies exceed their liquids' measured surface tensions), were 1.3 J/m² too high on average, and their differences hardly beat predicting none (1.15 against 1.26 J/m²). The work functions of 41 faces, nearly all of elements, were 0.31 eV off, and 0.11 eV too low on average. Works between other compounds, and the distance, are unchecked. About a fifth of the library was added after this comparison: most of its magnets, ordered alloys and semimetals, every crystal of over 24 atoms, and those with Pr, Nd or a noble gas.", "properties": {"work of separation": {"bar": "missed, with an error in a change of 1.18 J/m², against a bar of 0.45 and 1.44 for predicting no change", "least_change_taken_as_resolved": "1.45 J/m²"}, "contact potential": {"bar": "missed, with an error in a change of 0.41 eV, against a bar of 0.30 and 0.82 for predicting no change", "least_change_taken_as_resolved": "0.45 eV"}}}, "warnings": ["Nothing tests how far the two crystals would react in time, or whether this interface could be grown. Other faces, endings or oxygen contents can give very different values."], "substrate": {"formula": "Rh", "space_group": "Fm-3m", "lattice_lengths_A": [3.795, 3.795, 3.795], "face": "(110)", "cells_in_the_ending": 1, "outer_planes_before_relaxing": "Rh, Rh at 1.3 Å, Rh at 2.7 Å", "bare_work_function_eV": 4.55}, "film": {"formula": "Nb3Te4", "space_group": "P6_3/m", "lattice_lengths_A": [10.752, 10.752, 3.648], "face": "(10-10)", "cells_in_the_ending": 1, "outer_planes_before_relaxing": "Nb, Te at 0.3 Å, Te at 1.5 Å, Nb at 1.9 Å", "on_the_relaxed_bare_face": "each element's outermost atom lies at a depth of 0.0 Å for Nb and 0.0 Å for Te", "note": "The lattice lengths are the unstrained crystal's, and the bare levels the strained film's.", "bare_work_function_eV": 3.79}, "fit": "1 cell of Nb₃Te₄(10-10) on 4 of Rh(110), with [0001] along [001], in 40.7 Å² and 64 atoms; the film is strained by +4.0% and −0.2% in the plane and −2.2% along its normal", "values": {"work_of_separation_J_per_m2": 2.99, "shortest_distance_across_A": 2.58, "contact_potential_eV": -0.76}, "standard_errors": {}, "definitions": {"work_of_separation_J_per_m2": "The energy to part the interface into two relaxed slabs, with the film still strained.", "shortest_distance_across_A": "The shortest distance between an atom of the substrate and one of the film.", "contact_potential_eV": "The film's work function less the substrate's, on the bare faces that join."}, "search": ["the learned potential PET-MAD, with D3's dispersion, relaxed 32 placings of 2 pairs of endings, and has a work of separation of 2.91 J/m² for this one", "Nb₃Te₄ ends, before relaxing and in one cell of its face, in Nb, Te at 0.3 Å, Te at 1.5 Å, Nb at 1.9 Å"], "other_endings": ["in the same DFT with Nb₃Te₄ ending in Te, Te₂ at 0.6 Å, Nb at 1.1 Å, Nb₂ at 2.1 Å, which ranks 0.87 J/m² behind: contact potential +0.22 eV and work of separation 2.13 J/m², with a bare work function of 4.77 eV for Nb₃Te₄ and Te–Rh nearest across (its joined cell's furthest atom, of Te, moved 0.45 Å)"], "bonding": "shortest distance across 2.58 Å (Nb–Rh, the film's atom first); contacts within 1.17 times their covalent radii and 0.7 Å of both atoms' shortest: Nb–Rh 14.7 per nm² at 2.58–2.93 Å, Te–Rh 14.7 per nm² at 2.68–2.88 Å", "structure": {"cell_A": [[0.0, 3.794, 0.0], [-10.732, 0.0, 0.0], [0.0, 0.0, 43.2]], "symbols": "Rh Rh Rh Rh Rh Rh Rh Rh Rh Rh Rh Rh Rh Rh Rh Rh Rh Rh Rh Rh Rh Rh Rh Rh Rh Rh Rh Rh Rh Rh Rh Rh Rh Rh Rh Rh Te Te Te Nb Nb Nb Nb Te Te Te Nb Te Te Nb Te Te Te Nb Nb Nb Nb Te Te Te Nb Te Te Nb", "substrate_atoms": 36, "positions_from_the_learned_potential_A": [[-8.04, 3.79, 7.43], [-6.71, 1.9, 8.63], [-5.36, 0.0, 9.99], [-6.71, 1.9, 11.36], [-8.05, 0.0, 12.66], [-6.7, 1.9, 13.97], [-8.04, 3.79, 15.35], [-6.67, 1.9, 16.72], [-8.11, 0.0, 17.94], [-5.36, 3.79, 7.43], [-4.02, 1.9, 8.63], [-2.68, 0.0, 9.99], [-4.02, 1.9, 11.36], [-5.37, 0.0, 12.66], [-4.04, 1.9, 14.0], [-5.36, 0.0, 15.4], [-3.99, 1.9, 16.64], [-5.41, 3.79, 18.25], [-2.68, 3.79, 7.43], [-1.34, 1.9, 8.63], [-10.73, 0.0, 9.99], [-1.34, 1.9, 11.36], [-2.68, 0.0, 12.66], [-1.35, 1.9, 14.0], [-2.68, 3.79, 15.35], [-1.34, 1.9, 16.71], [-2.64, 3.79, 18.01], [-10.73, 3.79, 7.43], [-9.39, 1.9, 8.63], [-8.05, 0.0, 9.99], [-9.39, 1.9, 11.36], [0.0, 0.0, 12.66], [-9.38, 1.9, 13.99], [-0.01, 3.79, 15.34], [-9.44, 1.9, 16.65], [-0.02, 3.79, 17.94], [-9.75, 1.9, 35.77], [-6.43, 3.79, 35.45], [-2.45, 3.79, 35.33], [-4.41, 1.9, 34.59], [-10.37, 3.79, 33.84], [-7.89, 1.89, 33.73], [-3.29, 3.79, 32.64], [-5.31, 1.89, 32.04], [-1.1, 1.89, 32.23], [-8.53, 3.79, 31.78], [-0.32, 3.79, 30.14], [-3.07, 0.01, 29.73], [-9.64, 1.89, 28.64], [-1.65, 1.9, 28.24], [-4.25, 1.93, 26.71], [-0.98, 3.79, 26.14], [-7.51, 0.03, 26.16], [-9.52, 1.91, 25.68], [-4.82, 0.02, 24.72], [-2.51, 1.87, 24.55], [-8.57, 0.01, 23.6], [-10.57, 1.9, 23.1], [-6.38, 1.91, 23.14], [-3.07, 3.78, 22.57], [-5.7, 0.0, 21.15], [-8.57, 0.0, 20.63], [-4.01, 1.89, 19.58], [-6.99, 1.9, 19.3]], "relaxed_positions_A": [[-8.04, 3.79, 7.43], [-6.71, 1.9, 8.63], [-5.36, 0.0, 9.99], [-6.71, 1.9, 11.36], [-8.05, 0.0, 12.66], [-6.71, 1.9, 13.98], [-8.05, 3.79, 15.37], [-6.69, 1.9, 16.73], [-8.15, 0.0, 17.99], [-5.36, 3.79, 7.43], [-4.02, 1.9, 8.63], [-2.68, 0.0, 9.99], [-4.02, 1.9, 11.36], [-5.37, 0.0, 12.66], [-4.04, 1.9, 14.0], [-5.37, 0.0, 15.39], [-4.0, 1.9, 16.63], [-5.39, 3.79, 18.25], [-2.68, 3.79, 7.43], [-1.34, 1.9, 8.63], [-10.73, 0.0, 9.99], [-1.34, 1.9, 11.36], [-2.68, 0.0, 12.66], [-1.35, 1.9, 14.0], [-2.68, 3.79, 15.33], [-1.35, 1.9, 16.7], [-2.63, 3.79, 18.02], [-10.73, 3.79, 7.43], [-9.39, 1.9, 8.63], [-8.05, 0.0, 9.99], [-9.39, 1.9, 11.36], [0.0, 0.0, 12.66], [-9.38, 1.9, 13.99], [-0.01, 3.79, 15.32], [-9.45, 1.9, 16.64], [-0.02, 3.79, 17.93], [-9.7, 1.9, 35.81], [-6.38, 3.79, 35.49], [-2.41, 3.8, 35.37], [-4.37, 1.9, 34.63], [-10.32, 3.79, 33.88], [-7.85, 1.89, 33.77], [-3.24, 3.79, 32.69], [-5.27, 1.9, 32.08], [-1.05, 1.9, 32.28], [-8.49, 3.79, 31.82], [-0.27, 3.79, 30.19], [-3.02, 0.01, 29.78], [-9.59, 1.89, 28.69], [-1.6, 1.9, 28.28], [-4.21, 1.94, 26.75], [-0.93, 3.79, 26.18], [-7.46, 0.03, 26.2], [-9.47, 1.91, 25.72], [-4.77, 0.02, 24.76], [-2.46, 1.87, 24.59], [-8.55, 0.0, 23.64], [-10.55, 1.9, 23.15], [-6.32, 1.91, 23.16], [-3.03, 3.78, 22.61], [-5.6, 0.01, 21.17], [-8.48, 0.0, 20.65], [-3.86, 1.89, 19.5], [-6.9, 1.9, 19.3]], "largest_force_eV_per_A": 0.033}, "run_times": ["structure search with the learned potential PET-MAD and D3 (64 atoms): 129 s on 16 vCPUs (Intel Xeon).", "r²SCAN+rVV10 relaxation of a slab in our DFT code, 5 runs (28 to 64 atoms): 34 to 216 s each on 16 vCPUs (AMD EPYC).", "r²SCAN+rVV10 single point of a slab in our DFT code, 5 runs (28 to 64 atoms): 24 to 285 s each on 16 vCPUs (AMD EPYC)."]}